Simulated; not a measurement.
{"step": "Rh(CH2CHCHCH2)(Cp)* → Rh(cyclo[CCHCHCHCH])(CH2CHCHCH2)* + H*", "covered_by": "CO*, 12 in the cell, or 7.6 a nm²", "abbreviations": {"Cp": "cyclopentadienyl, C5H5"}, "face": "Rh(111)", "about": "Part of a network of reactions for the thermal atomic layer deposition of Rh on itself. The slab was cut from the crystal at rev-vdW-DF2's lattice (a = 3.811 Å), and is 6.6 Å thick, with its lowest 50% of atoms held. In rev-vdW-DF2's tests of this slab with Cl, CO and an adatom, a finer k-mesh than the energies' moved an energy of adsorption by up to 0.01 eV (0.6%), a wider cell (where the site was the same) by 0.04 eV (2.1%), and more held layers by 0.06 eV (3.0%), where the percentages are of those energies' mean size. The clean slab has no moment in rev-vdW-DF2, but r²SCAN+rVV10 has a magnetic state that is 3 meV an atom lower, which isn't used.", "method": "Plane-wave PAW DFT in our DFT code. rev-vdW-DF2 made the structures and vibrations, from starts that learned potentials proposed, and r²SCAN+rVV10, optB88-vdW and RPBE are single points on those structures. optB88-vdW is close kin to rev-vdW-DF2, so their agreement shows little. RPBE has no dispersion, so it binds large fragments too weakly, to the slab and to each other. A star marks what is adsorbed. Energies are electronic, with no zero-point energy unless they say so. PET-MAD ran with D3 dispersion. The slab is Rh100, with its lowest 50 atoms held, in a cell of 1.57 nm² by 25 Å, with a dipole correction. Its k-mesh is 2×2 shifted for structures and 3×3 for energies, which are extrapolated from a Gaussian smearing of 0.2 eV. Each energy had a search for lower electronic states. rev-vdW-DF2's also tested for a magnet, and the other methods have spin only where it found one. In a bond or a structure the slab's atoms are marked (s) and the layer's (l), and z is from the slab's highest atom under the layer alone. Atoms count as bonded within 1.22 times the sum of their covalent radii plus 0.1 Å, and hollows of different stacking aren't told apart. Wavenumbers are with the slab held still, so by the reduced mass the stretch of a bond to one of its atoms is too low, by up to about half where that atom is much the lighter. The layer is held still too, so the stretch of a heavy atom's bond to one of its light atoms can be several times too low. The layer's copies are spectators, and whatever the equation names is added to them. Every structure has that same count, which stay whole on the slab but are arranged anew, and its energy is taken against the layer alone, as its own search arranged it, which needn't be the lowest way. What is added can squeeze the spectators into the rest of a small cell, which can cost more than on a wide face at this coverage. Only a metal atom that is added, bare or in a complex, may bond to spectators, and not if one of its ligands is their like. Any other bond to one counts as another species, and so as another step. Whether such a layer would form, or last at a process's temperature, isn't tested here. Each reactant and product is at its lowest found, in a cell of its own with the whole layer. But Rh(CH2CHCHCH2)(Cp)* was sought by landing the free molecule, so a lower form may lie behind a barrier. A path may pass through such a form, and the values still count from the given one.", "the_layer_alone_in_rev-vdW-DF2": {"copies_by_their_bonds": {"C to 3 Rh": 9, "C to 1 Rh": 3}}, "search": "The learned potential PET-MAD began 18 scans and 40 guesses with the bonds half made, tried tops in 112 further arrangements of the spectators, and refined the lowest. DFT tried 2 of its lowest paths, and a lower one may exist. Moves between sites, of the spectators too, are taken to be faster than the step.", "known_errors": ["Against 15 barriers of small molecules on Ru, Rh, Ir and NiAl, derived from measurements (three are those of functionals that match molecular beams, one of them RPBE), the mean absolute error was 0.41 eV (46% of the mean size) in rev-vdW-DF2, 0.50 (55%) in r²SCAN+rVV10, 0.35 (39%) in optB88-vdW and 0.16 (18%) in RPBE. On average rev-vdW-DF2 put the 7 from the gas 0.56 eV (77%) too low, the 5 splittings on the surface 0.29 eV (31%) too low and the 3 recombinations 0.28 eV (22%) too high. In rev-vdW-DF2, 29 differences between them of over 0.2 eV (0.87 on average) were 58% off, and 86% had the right sign. So rev-vdW-DF2 missed our pass mark (0.2 eV and 25%, with differences under 50% off and 85% right in sign). RPBE met it. Trends between faces are barely tested. No measured case had a halogen, a precursor or a large ligand, or was on Mo or a silicide.", "In all 26 whole reactions that were checked against tabulated enthalpies (of metal halides, carbonyls and RuO₄), all four methods put the way from the gaseous precursor to the film too far uphill, by a mean 1.6 to 1.9 eV a molecule (47% to 57% of the mean size). Their spread doesn't show this error, and how it's shared among the steps is unknown.", "That check is of clean faces. Among spectators only two values were checked, water's binding among O on Ru and CO's barrier to burning among O on Rh (with 0.44 of a layer, against the measured 0.5), and the mean absolute error was 0.18 eV (20% of the mean size) in rev-vdW-DF2, 0.33 (37%) in r²SCAN+rVV10, 0.18 (21%) in optB88-vdW and 0.27 (30%) in RPBE. These are too few for a pass.", "A lower arrangement may exist. A fragment that is no step's reactant has seldom had such a start.", "Of 161 random states and tops on covered faces, a search twice as long from another seed found one lower by over 0.1 eV for 29 (18%), by 1.12 eV at most, and only a higher one for 25. It found one for 1 of the 2 that had none.", "In 14 random cases with no spin in the narrower cells, VASP's r²SCAN+rVV10 gave the saddles' heights over their two ends within 0.008 eV of this program's on average (1.0% of their mean size), and 0.04 eV at worst."], "outcome": "The top is a saddle that was converged on DFT's forces, with a negative curvature along its mode. DFT relaxations from its two sides gave the structures before and after it. Those could stop at 0.05 eV/Å, so either may be a shelf and no true minimum.", "top_above_the_reactants_eV": {"covered": {"rev-vdW-DF2": 0.76, "r²SCAN+rVV10": 0.83, "optB88-vdW": 0.78, "RPBE": 0.75, "range": "0.08 eV, 10% of their mean size (0.07 eV without RPBE)"}, "clean": {"rev-vdW-DF2": 0.54, "r²SCAN+rVV10": 0.54, "optB88-vdW": 0.58, "RPBE": 0.69}}, "top_above_the_free_molecule_eV": {"covered": {"rev-vdW-DF2": -1.76, "r²SCAN+rVV10": -2.32, "optB88-vdW": -1.68, "RPBE": 1.92, "range": "4.24 eV, 221% of their mean size (0.64 eV without RPBE)", "signs": "differ, but only by RPBE's"}, "clean": {"rev-vdW-DF2": -2.3, "r²SCAN+rVV10": -2.75, "optB88-vdW": -2.22, "RPBE": 0.12}}, "rise_of_the_top_from_the_clean_face_eV": {"rev-vdW-DF2": 0.54, "r²SCAN+rVV10": 0.42, "optB88-vdW": 0.54, "RPBE": 1.8, "range": "1.38 eV, 167% of their mean size (0.12 eV without RPBE)", "signs": "agree"}, "entrance": "PET-MAD pressed the molecule through the layer onto the slab and lifted it off in several ways, and DFT relaxed only the highest point of the lowest one or two, with the height of its centre held and springs that keep its bonds from stretching far, which can raise it. A point whose layer then moved by over 0.8 Å is passed over, so the easiest way in may be lower. It lay 2.6 Å from the slab, and at -0.38 eV against the free molecule in rev-vdW-DF2. So no clear barrier over the gas was seen, but the potential may hide one further in. The layer moved by up to 0.5 Å in that relaxation, so a point further in may lie higher.", "rates": {"about": "By transition-state theory, at kT/h over the highest in free energy of the top and the two sides, with no tunnelling, diffusion or count of equivalent paths. Where two fragments meet, a constant is per site, and is to be multiplied by both coverages. The adsorbate's atoms vibrate harmonically on a rigid slab, with imaginary modes and those under 50 cm⁻¹ raised to that, which understates the entropy of what is loosely bound. They leave out the layer's own vibrations and the entropy of its arrangements. The products apart have no energy here, so no rise to them is counted.", "°C": [200, 300, 400], "forward": {"rev-vdW-DF2_zero_point_change_to_the_top_eV": -0.1, "rev-vdW-DF2_prefactor_over_the_top_at_300_°C_per_s": "6.3e+12", "log10_rate_constant_per_s": {"rev-vdW-DF2": [5.8, 7.1, 8.0], "r²SCAN+rVV10": [4.9, 6.4, 7.4], "optB88-vdW": [5.5, 6.8, 7.8], "RPBE": [5.8, 7.1, 8.0], "range": [0.9, 0.7, 0.6], "range_without_RPBE": [0.9, 0.7, 0.6]}}, "from_the_gas": {"about": "Of an ideal gas that is trapped at every collision, and then either leaves or takes this step, on 15 sites a nm². It assumes a free way to where the path begins, which may be a ready hole in the layer, so the real chance may be orders of magnitude lower.", "collisions_per_site_and_s_at_10_Pa": [5400.0, 4900.0, 4500.0], "log10_chance_per_collision_if_the_way_in_is_free": {"rev-vdW-DF2": [0.0, 0.0, 0.0], "r²SCAN+rVV10": [0.0, 0.0, 0.0], "optB88-vdW": [0.0, 0.0, 0.0], "RPBE": [-26.4, -22.8, -20.2], "range": [26.4, 22.8, 20.2], "range_without_RPBE": [0.0, 0.0, 0.0]}}}, "in_rev-vdW-DF2": {"apart": {"Rh(CH2CHCHCH2)(Cp)*": "Rh to 3 Rh; C to 1 Rh (×5)"}, "along_the_path": {"before": {"eV_against_the_top_on_the_structures_mesh": -0.74, "parting_C14–H15_Å": 1.14, "bonded": "Rh to 3 Rh; C to 1 Rh (×5)"}, "top": {"eV_against_the_top_on_the_structures_mesh": 0.0, "parting_C14–H15_Å": 1.67, "bonded": "Rh to 3 Rh; C to 1 Rh (×5)"}, "after": {"eV_against_the_top_on_the_structures_mesh": -0.82, "parting_C14–H15_Å": 3.01, "bonded": "Rh to 3 Rh; C to 1 Rh (×5); H to 1 Rh"}}, "at_the_top": {"bonds_to_the_slab_Å": {"Rh1–Rh(s)": [2.65, 2.72, 2.89], "C12–Rh(s)": [2.16], "C14–Rh(s)": [2.06], "C16–Rh(s)": [2.17], "C18–Rh(s)": [2.23], "C20–Rh(s)": [2.29]}, "own_bonds_Å": {"Rh1–C2": 2.21, "Rh1–C5": 2.2, "C2–C5": 1.42, "Rh1–C7": 2.21, "C5–C7": 1.42, "Rh1–C9": 2.19, "C7–C9": 1.42, "Rh1–C14": 2.13, "C12–C14": 1.49, "Rh1–H15": 1.57, "C14–C16": 1.49, "C16–C18": 1.43, "C12–C20": 1.43, "C18–C20": 1.47}, "bader_charge_e": 0.6, "bader_charges_e": {"Rh1": 0.35, "C2": -0.08, "C5": -0.05, "C7": -0.06, "C9": -0.06, "C12": -0.08, "C14": -0.19, "C16": -0.09, "C18": -0.09, "C20": -0.08}, "work_function_eV": {"the_layer_alone": 6.87, "with_it": 5.76}, "wavenumbers_cm-1": "579i 66 94 115 117 137 156 164 245 268 283 302 333 362 365 398 406 464 560 600 608 650 758 768 781 785 815 820 872 878 912 924 948 960 982 986 1002 1011 1039 1056 1066 1119 1168 1203 1235 1292 1322 1351 1364 1421 1467 1471 2033 3055 3067 3098 3104 3111 3121 3141 3146 3149 3165", "to_the_nearest_spectators_Å": ["H10–O(l) 2.24", "H6–O(l) 2.27", "H3–O(l) 2.30"], "structure_Å": "Rh1 0.00 0.00 2.16; C2 0.83 0.71 4.08; H3 1.86 1.07 4.07; H4 0.62 -0.08 4.80; C5 -0.19 1.60 3.66; H6 0.05 2.63 3.38; C7 -1.48 1.08 3.39; H8 -2.24 1.71 2.94; C9 -1.66 -0.32 3.55; H10 -2.55 -0.80 3.14; H11 -1.23 -0.84 4.41; C12 3.04 -0.78 2.03; H13 3.27 0.22 2.42; C14 1.66 -1.30 1.85; H15 0.36 -1.34 2.90; C16 1.79 -2.78 1.97; H17 0.98 -3.39 2.36; C18 3.18 -3.12 2.05; H19 3.56 -4.06 2.47; C20 3.95 -1.88 2.08; H21 4.96 -1.83 2.48; Rh(s) 1.05 -0.93 -0.08; Rh(s) -0.33 1.40 -0.15; Rh(s) -1.57 -0.91 -0.09; Rh(s) 3.75 -0.96 -0.01; Rh(s) 2.42 -3.32 -0.03; O(l) -4.26 0.53 2.55; O(l) 0.13 4.78 2.66; O(l) 2.34 2.75 2.57"}}, "notes": ["In RPBE the reactant lies above the free molecule at this structure, so barriers and rates from that state mean little there."], "doubts": ["Some of these results are doubtful; see the notes after them."], "notes_on_the_results": {"doubts": ["Rh(CH2CHCHCH2)(Cp)* has a ring that lies on the surface, and holds its Rh by only one carbon, so it's well on the way to splitting.", "Rh(CH2CHCHCH2)(Cp)* on the clean face has a ring that lies on the slab, and holds its Rh by only one carbon, so it's well on the way to splitting.", "In rev-vdW-DF2 2 of 5 starts of Rh(CH2CHCHCH2)(Cp)* on the clean face didn't stay as they were. The lowest of those became Rh(CH2CHCHCH2)* + (Cp)*, 0.44 eV below the given state, which may be short-lived."]}, "run_times": ["a search for a fragment's layers with the learned potential PET-MAD (162 atoms): 3,281 s on 16 vCPUs (AMD EPYC).", "anneals by molecular dynamics, and relaxations with a learned potential, and not DFT (124 atoms): 139 s on one shared H100.", "relaxations with a learned potential, and not DFT (124 atoms): 2 s on one shared H100.", "rev-vdW-DF2 relaxation of a slab in our DFT code, 4 runs (124 atoms): 182 to 451 s each on 16 vCPUs (AMD EPYC, Intel Xeon).", "rev-vdW-DF2 single point on a slab in our DFT code, with a search for lower electronic states, 3 runs (124 to 145 atoms): 210 to 1,522 s each on 16 vCPUs (Intel Xeon).", "a search for a fragment's poses with the learned potential PET-MAD (121 atoms): 1,165 s on 16 vCPUs (AMD EPYC).", "a search for a step's saddles with the learned potential PET-MAD, 2 runs (121 to 145 atoms): 1,880 to 3,595 s each on 16 vCPUs (AMD EPYC).", "a search for a fragment's poses among spectators with the learned potential PET-MAD (145 atoms): 1,540 s on 16 vCPUs (Intel Xeon).", "rev-vdW-DF2 search for a saddle and its ends in our DFT code, with the learned potential PET-MAD choosing the steps (145 atoms): 3,246 s on 16 vCPUs (Intel Xeon).", "r²SCAN+rVV10 single point on a slab in our DFT code, with a search for lower electronic states, 2 runs (124 to 145 atoms): 562 to 574 s each on 16 vCPUs (AMD EPYC).", "optB88-vdW single point on a slab in our DFT code, with a search for lower electronic states, 2 runs (124 to 145 atoms): 112 to 226 s each on 16 vCPUs (AMD EPYC).", "RPBE single point on a slab in our DFT code, with a search for lower electronic states, 2 runs (124 to 145 atoms): 93 to 148 s each on 16 vCPUs (AMD EPYC, Intel Xeon).", "rev-vdW-DF2 force constants of an adsorbate by finite differences in our DFT code, 4 runs (145 atoms): 1,642 to 4,071 s each on 16 vCPUs (AMD EPYC, Intel Xeon)."]}